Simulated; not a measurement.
{"formula": "SrMg2Al2N4", "space_group": "Cm", "property": "lattice thermal conductivity", "of": {"temperature_K": 300}, "method": {"name": "the phonons' Boltzmann equation with three-phonon, four-phonon and isotope scattering, and wave-like tunnelling between branches, on forces from r²SCAN", "program": "The DFT code, phono3py 4.13 and FourPhonon 1.3, with our own scripts for the force constants", "known_error": "In our test of r²SCAN near 300 K on 44 crystals that are bonded in three dimensions, it lay typically 13% above single crystals' measured values and 50% above polycrystals', and one in ten was off by a factor of 2."}, "notes": ["The conductivity is a mean over directions, for the perfect lattice as it is at 0 K, whether or not that survives to this temperature.", "The force constants were fitted to the forces in 158 randomly displaced supercells, with Born charges found by perturbation theory with r²SCAN.", "The strongest bonds set the cubic forces' share, which says little of a loosely held atom.", "The carriers' medians are weighted by the heat that each mode carries, and that of the free path needn't be the product of the other two. These medians follow whichever modes still carry the heat, so more scattering can raise them.", "Branches are counted from the lowest at each wavevector.", "The phonons' mesh has 1,050 wavevectors, and a listed mode's share of the heat is that of all its equivalent wavevectors together. The modes nearest Γ also stand for the longer waves that the mesh misses, so their shares, and those of the lowest frequencies, depend on the mesh.", "Tunnelling between branches is in the conductivity, and is left out of the shares of the heat and of the medians.", "The grains' walls are taken to scatter every phonon. The values by axis within one grain include tunnelling.", "The crystal is taken as perfectly ordered, and any mixing of its elements on one kind of site, as in a solid solution, would usually lower the conductivity, and greatly if their masses differ widely.", "Wavevectors q are in the reciprocal axes of the conventional cell.", "The remaining notes are on the crystal's structure and ground state.", "The gap in r²SCAN is typically 20 to 30% too narrow, by our tests."], "caution": "The crystal's structure or ground state is in some doubt; see the notes after the results.", "structure": {"cell": {"a": 11.489, "b": 3.316, "c": 8.168, "beta": 134.59}, "sites": [["Sr", "2a", 0, 0, 0], ["Mg", "2a", 0.1788, 0, 0.5511], ["Mg", "2a", 0.6438, 0, 0.8252], ["Al", "2a", 0.3765, 0, 0.1855], ["Al", "2a", 0.8151, 0, 0.4577], ["N", "2a", 0.2653, 0, 0.871], ["N", "2a", 0.4005, 0, 0.6285], ["N", "2a", 0.5988, 0, 0.347], ["N", "2a", 0.7996, 0, 0.2108]], "relaxed_in": "r²SCAN", "starting_structure": "a calculated one, made by putting other elements into a structure from the Materials Project or the Crystallography Open Database and relaxing it with the learned potential PET-OMat"}, "values": {"conductivity_W_per_m_K": 13, "conductivity_by_axis_W_per_m_K": {"a": 11, "b": 18, "c": 11}, "principal_conductivities_W_per_m_K": [10, 11, 18], "isotopically_pure_conductivity_W_per_m_K": 13, "conductivity_in_100_nm_grains_W_per_m_K": 8.1, "conductivity_by_axis_within_one_100_nm_grain_W_per_m_K": {"a": 6.1, "b": 12, "c": 5.9}, "frequency_below_which_heat_is_carried_in_100_nm_grains_cm-1": {"50%": 179, "90%": 407}, "percent_of_heat_by_the_lowest_three_branches_in_100_nm_grains": 41, "lattice_thermal_diffusivity_mm2_per_s": 5.5, "isochoric_heat_capacity_MJ_per_m3_K": 2.39, "heat_carriers": {"median_free_path_nm": 38, "median_speed_km_per_s": 3.9, "median_lifetime_ps": 11, "percent_of_heat_capacity_that_carries_half_the_heat": 0.98}, "frequency_below_which_heat_is_carried_cm-1": {"50%": 88, "90%": 356}, "percent_of_heat_by_frequency_cm-1": {"0 to 50": 18, "50 to 100": 37, "100 to 150": 8, "150 to 200": 10, "200 to 250": 7, "250 to 300": 6, "300 to 350": 4, "350 to 400": 4, "400 to 450": 2, "over 450": 5}, "percent_of_heat_by_branch": {"1": 18, "2": 22, "3": 22, "4": 5, "5": 5, "6": 5, "7 to 27": 23}, "modes_that_carry_the_most_heat": [{"branch": 3, "at": "q = (0, 1/15, 0)", "equivalent_wavevectors": 2, "frequency_cm-1": 56, "speed_km_per_s": 7.9, "lifetime_ps": 68, "percent_of_heat": 4.2}, {"branch": 3, "at": "q = (1/5, 0, −1/7)", "equivalent_wavevectors": 2, "frequency_cm-1": 51, "speed_km_per_s": 8.0, "lifetime_ps": 60, "percent_of_heat": 3.4}, {"branch": 2, "at": "q = (1/5, 1/15, −1/7)", "equivalent_wavevectors": 4, "frequency_cm-1": 47, "speed_km_per_s": 4.8, "lifetime_ps": 61, "percent_of_heat": 2.3}, {"branch": 3, "at": "q = (1/5, 1/15, −1/7)", "equivalent_wavevectors": 4, "frequency_cm-1": 73, "speed_km_per_s": 6.9, "lifetime_ps": 26, "percent_of_heat": 2.0}, {"branch": 3, "at": "q = (1/5, 0, 0)", "equivalent_wavevectors": 2, "frequency_cm-1": 68, "speed_km_per_s": 7.7, "lifetime_ps": 30, "percent_of_heat": 1.9}, {"branch": 2, "at": "q = (0, 1/15, 0)", "equivalent_wavevectors": 2, "frequency_cm-1": 33, "speed_km_per_s": 4.9, "lifetime_ps": 77, "percent_of_heat": 1.8}, {"branch": 2, "at": "q = (1/5, 0, −1/7)", "equivalent_wavevectors": 2, "frequency_cm-1": 31, "speed_km_per_s": 4.7, "lifetime_ps": 95, "percent_of_heat": 1.8}, {"branch": 1, "at": "q = (0, 1/15, 1/7)", "equivalent_wavevectors": 4, "frequency_cm-1": 49, "speed_km_per_s": 4.5, "lifetime_ps": 50, "percent_of_heat": 1.8}], "heat_capacity_weighted_anharmonic_linewidth_percent_of_frequency": 0.9, "cubic_forces_at_classical_thermal_displacements_percent_of_harmonic": 14, "four_phonon_percent_of_heat_carrying_phonons_scattering": 5, "tunnelling_percent_of_conductivity": 2}, "ground_state": {"method": "r²SCAN", "program": "dft", "energy_above_hull_meV_per_atom": 14, "magnetic_order": "none"}, "notes_on_the_results": {"notes": ["The direction of the lowest principal value lies 2° from the normal to a and b.", "The conductivity would be 5% higher without four-phonon scattering, and 1% lower in the relaxation-time approximation.", "Our own correction for the longest sound waves, which phono3py's mesh samples poorly, gives 14% of the conductivity.", "By the fitted force constants, the lowest optical mode at Γ is 111 cm⁻¹, moving the atoms mostly along b, with 64% of its kinetic energy on Sr, 13% on N, 12% on Al and 10% on Mg; and the lowest mode of the waves that double the cell, at q = (0, 0, 1/2), is 80 cm⁻¹, moving the atoms mostly along b, with 94% of its kinetic energy on Sr. A mode can be low because its atoms are heavy, so these shares needn't show which atom is held most loosely.", "A separate calculation of its harmonic spectrum, by frozen waves, found no imaginary mode at its own wavevectors.", "The remaining notes are on the crystal's structure and ground state.", "The crystal lies 14 meV per atom above another structure of this formula, one from our own calculations in space group P4/m."]}, "run_times": {"this_property": ["Drawing of randomly displaced supercells: 2 s on 4 vCPUs (AMD EPYC).", "r²SCAN single point, 160 runs: from 6 s (27 atoms, 2×2×2 k-mesh) to 22 s (45 atoms, 2×2×2 k-mesh) on 4 vCPUs (AMD EPYC), summing to 34 min.", "r²SCAN single point, 2 runs (45 atoms, 12 k-points): 7 to 10 s each on 16 vCPUs (AMD EPYC).", "r²SCAN DFPT permittivity and Born charges with their ground state (9 atoms, 81 k-points, further k-points of its own for the field's response): 14 s on 16 vCPUs (AMD EPYC).", "phono3py and FourPhonon, phonon Boltzmann transport with three-phonon scattering and randomly sampled four-phonon processes, after a fit of force constants to given forces (9 atoms, 1,050 three-phonon q-points): 5.2 min on 16 vCPUs (AMD EPYC).", "Together these used 3.8 vCPU-hours."]}}